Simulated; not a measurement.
{"formula": "Y3ONSe2", "space_group": "C2/m", "property": "electronic permittivity and Born charges", "method": {"name": "HSE06 perturbation theory, with the ions held, on the structure from r²SCAN", "program": "dft", "known_error": "In our tests of HSE06 on 19 crystals without moments, the electronic permittivity was typically 2% from the measured one, and at worst 35% too low."}, "notes": ["The indices and the reflectance, at normal incidence, hold well below the gap and above the vibrations, and the polarisability is by Clausius and Mossotti's relation. A single permittivity is a mean over directions, and the single index and the reflectance follow from the mean electronic permittivity. The principal indices are listed lowest first, and the birefringence is their spread.", "Tensors have x along a and y in the plane of a and b, and a Born tensor is that of the atom at its site's listed position, with a row for each direction of the field. An element's sites are numbered in the structure's order.", "The structure's stability wasn't tested in HSE06.", "The remaining notes are on the crystal's structure and ground state.", "The gap in r²SCAN is typically 20 to 30% too narrow, by our tests."], "caution": "Some of these results are doubtful; see the notes after them.", "values": {"electronic_permittivity": 5.67, "refractive_index": 2.38, "principal_refractive_indices": [2.342, 2.388, 2.415], "birefringence": 0.073, "reflectance_below_the_gap": 0.167, "electronic_polarisability_Å3_per_formula_unit": 21.1, "electronic_permittivity_tensor": [[5.58, 0, 0.11], [0, 5.83, 0], [0.11, 0, 5.61]], "born_charges_e": [{"site": "Y1", "mean": 3.9, "tensor": [[4.77, 0, 0.7], [0, 3.99, 0], [0.6, 0, 2.94]]}, {"site": "Y2", "mean": 3.44, "tensor": [[2.98, 0, -0.39], [0, 3.56, 0], [-0.36, 0, 3.78]]}, {"site": "Y3", "mean": 3.7, "tensor": [[3.66, 0, 0.04], [0, 3.68, 0], [0.11, 0, 3.75]]}, {"site": "O", "mean": -2.83, "tensor": [[-3.01, 0, 0.05], [0, -2.87, 0], [0.08, 0, -2.6]]}, {"site": "N", "mean": -3.54, "tensor": [[-4.3, 0, 0.23], [0, -3.25, 0], [0.31, 0, -3.06]]}, {"site": "Se1", "mean": -2.27, "tensor": [[-2.31, 0, -0.24], [0, -2.29, 0], [-0.44, 0, -2.21]]}, {"site": "Se2", "mean": -2.4, "tensor": [[-1.8, 0, -0.39], [0, -2.81, 0], [-0.3, 0, -2.59]]}]}, "structure": {"cell": {"a": 15.497, "b": 3.902, "c": 9.721, "beta": 98.17}, "sites": [["Y", "4i", 0.0478, 0, 0.2573], ["Y", "4i", 0.1939, 0, 0.6751], ["Y", "4i", 0.393, 0, 0.0564], ["O", "4i", 0.4622, 0, 0.8627], ["N", "4i", 0.0948, 0, 0.8103], ["Se", "4i", 0.2145, 0, 0.1495], ["Se", "4i", 0.3695, 0, 0.5301]], "relaxed_in": "r²SCAN", "starting_structure": "a calculated one, made by putting other elements into a structure from the Materials Project or the Crystallography Open Database and relaxing it with the learned potential PET-OMat"}, "ground_state": {"method": "r²SCAN", "program": "dft", "energy_above_hull_meV_per_atom": 2, "magnetic_order": "none"}, "notes_on_the_results": {"notes": ["Those differ slightly, which adds to the error of any difference between the runs, and can by itself fail a check.", "The field's k-mesh was a little too coarse. So HSE06's response is corrected by two thirds of the change that r²SCAN shows from that mesh to a converged one, since HSE06's electronic permittivity changed by about that share in our tests. Uncorrected, the mean electronic permittivity is 5.62."]}, "run_times": {"this_property": ["HSE06 single point (14 atoms, 25 k-points): 19 s on 16 vCPUs (AMD EPYC).", "HSE06 DFPT permittivity and Born charges with their ground state (14 atoms, 25 k-points): 11 min on 32 vCPUs (AMD EPYC).", "r²SCAN DFPT permittivity and Born charges with their ground state (14 atoms, 25 k-points): 59 s on 16 vCPUs (AMD EPYC).", "r²SCAN DFPT permittivity and Born charges with their ground state (14 atoms, 60 k-points, further k-points of its own for the field's response): 42 s on 16 vCPUs (AMD EPYC).", "Together these used 6.2 vCPU-hours."]}}